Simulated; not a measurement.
{"formula": "V4ZnC3", "space_group": "P6_3/mmc", "property": "plasma frequency and Fermi velocity", "method": {"name": "r²SCAN", "program": "The DFT code and BoltzTraP2 26.3.1", "known_error": "In our tests on 28 metals, its plasma frequencies missed the measured ones by 13% in the median and were mostly too high, most of all in the magnets Fe and FeSn, at 1.7 and 2.6 times the measured."}, "notes": ["BoltzTraP2 interpolated the bands from 1760 irreducible k-points. The sums over the Fermi surface are at 300 K, without spin–orbit coupling. The plasma frequency is Drude's, unscreened. All electrons are taken to have one mean free path λ, which isn't calculated. Correlations that make electrons heavier are left out."], "structure": {"cell": {"a": 2.908, "c": 22.619}, "sites": [["V", "4e", 0, 0, 0.1547], ["V", "4f", "1/3", "2/3", 0.0544], ["Zn", "2c", "1/3", "2/3", 0.25], ["C", "2a", 0, 0, 0], ["C", "4f", "1/3", "2/3", 0.6089]], "relaxed_in": "r²SCAN", "starting_structure": "a calculated one from the Open Quantum Materials Database"}, "values": {"plasma_frequency_eV": 1.78, "rms_fermi_velocity_1e5_m_per_s": 1.86, "resistivity_times_mean_free_path_1e-16_ohm_m2": 31.5, "lowest_plasma_frequency_eV": 1.23, "highest_plasma_frequency_eV": 2.01, "resistivity_times_mean_free_path_along_best_axis_1e-16_ohm_m2": 25.2, "resistivity_times_mean_free_path_along_worst_axis_1e-16_ohm_m2": 63.1}, "ground_state": {"method": "r²SCAN", "program": "dft", "energy_above_hull_meV_per_atom": 47, "magnetic_order": "none"}, "notes_on_the_results": {"notes": ["The plasma frequency is 2.01 eV in the ab plane and 1.23 along c, with a root mean square of 1.78. On their own k-mesh, these sums have 0.37 states per eV and atom at the Fermi level.", "The resistivity times λ is 25.2 × 10⁻¹⁶ Ω m² in the ab plane and 63.1 along c, with a harmonic mean of 31.5."]}, "run_times": {"this_property": ["r²SCAN single point with band energies, 10 runs (16 atoms, 392 k-points): from 8 s (bands at 60 k-points) to 27 s (bands at 320 k-points) on 16 vCPUs, summing to 3.2 min.", "BoltzTraP2, band interpolation and Boltzmann transport, 5 runs (16 atoms, 12 bands): from 3 s (112 irreducible k-points) to 29 s (1,760 irreducible k-points) on 4 vCPUs (AMD EPYC), summing to 49 s.", "Together these used 54 vCPU-minutes."]}}